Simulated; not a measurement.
{"formula": "V2Ga", "space_group": "Pnma", "property": "plasma frequency and Fermi velocity", "method": {"name": "r²SCAN", "program": "The DFT code and BoltzTraP2 26.3.1", "known_error": "In our tests on 28 metals, its plasma frequencies missed the measured ones by 13% in the median and were mostly too high, most of all in the magnets Fe and FeSn, at 1.7 and 2.6 times the measured."}, "notes": ["BoltzTraP2 interpolated the bands from 210 irreducible k-points. The sums over the Fermi surface are at 300 K, without spin–orbit coupling. The plasma frequency is Drude's, unscreened. All electrons are taken to have one mean free path λ, which isn't calculated. Correlations that make electrons heavier are left out.", "These are the figures of the magnetic order that is given, and can change much with that order.", "The remaining notes are on the crystal's structure and ground state.", "r²SCAN can give a metal moments that are too large, or that the real one lacks, and can choose the wrong order."], "structure": {"cell": {"a": 5.236, "b": 4.231, "c": 7.592}, "sites": [["V", "4c", 0.0181, 0.25, 0.2408], ["V", "4c", 0.1937, 0.25, 0.905], ["Ga", "4c", 0.2029, 0.25, 0.5755]], "relaxed_in": "r²SCAN", "starting_structure": "a calculated one from the Alexandria database"}, "values": {"plasma_frequency_eV": 3.17, "rms_fermi_velocity_1e5_m_per_s": 3.16, "resistivity_times_mean_free_path_1e-16_ohm_m2": 16.4, "lowest_plasma_frequency_eV": 2.31, "highest_plasma_frequency_eV": 3.85, "resistivity_times_mean_free_path_along_best_axis_1e-16_ohm_m2": 11.1, "resistivity_times_mean_free_path_along_worst_axis_1e-16_ohm_m2": 30.9, "spin_polarisation_of_current_percent": -6}, "ground_state": {"method": "r²SCAN", "program": "dft", "energy_above_hull_meV_per_atom": 31, "magnetic_order": "ferrimagnetic"}, "notes_on_the_results": {"notes": ["The plasma frequency is 3.85 eV along b, 3.17 along a and 2.31 along c, with a root mean square of 3.17.", "The resistivity times λ is 11.1 × 10⁻¹⁶ Ω m² along b, 16.6 along a and 30.9 along c, with a harmonic mean of 16.4.", "The mean plasma frequency is 2.17 eV for the majority spin and 2.31 eV for the minority spin, which add in squares. In these sums the two spins have 0.32 and 0.22 states per eV and atom, with root-mean-square velocities of 2.81 and 3.60 × 10⁵ m/s. With one relaxation time, the current's spin polarisation is 6%, in favour of the minority spin."]}, "run_times": {"this_property": ["r²SCAN single point with band energies, 3 runs (12 atoms, 540 k-points, spin-polarised): from 19 s (bands at 90 k-points) to 42 s (bands at 320 k-points) on 16 vCPUs, summing to 91 s.", "BoltzTraP2, band interpolation and Boltzmann transport, 2 runs (12 atoms, 16 bands): 5 s (90 irreducible k-points) and 6 s (210 irreducible k-points) on 4 vCPUs (AMD EPYC).", "Together these used 25 vCPU-minutes."]}}